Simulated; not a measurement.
{"formula": "GdCd4O(BO3)3", "space_group": "Cm", "property": "relaxed structure and ground state", "method": {"name": "BLYP", "program": "dft", "in_general": "The crystal is relaxed with density functional theory in a plane-wave PAW code, using BLYP, a GGA functional, with spin. DFT starts from a learned potential's guess (PET-MAD or PET-OMat) where that lies near the starting structure, and from the starting structure too where the guess goes far. A few collinear magnetic orders are tried wherever a moment survives, and the relaxation keeps the starting symmetry unless such an order lowers it. All this is at 0 K, for perfectly ordered crystals, without zero-point energy, spin–orbit coupling, a Hubbard U or long-range dispersion forces."}, "structure": {"cell": {"a": 8.143, "b": 16.239, "c": 3.585, "beta": 100.88}, "sites": [["Gd", "2a", 0.0081, 0, 0.0153], ["Cd", "4b", 0.1493, 0.3875, 0.3293], ["Cd", "4b", 0.2748, 0.181, 0.6611], ["B", "2a", 0.3796, 0, 0.7076], ["B", "4b", 0.4553, 0.302, 0.0878], ["O", "2a", 0.2061, 0, 0.6159], ["O", "2a", 0.8305, 0, 0.4326], ["O", "4b", 0.0919, 0.1446, 0.1082], ["O", "4b", 0.2994, 0.3254, 0.8856], ["O", "4b", 0.4652, 0.0744, 0.7535], ["O", "4b", 0.4701, 0.2266, 0.2702]], "relaxed_in": "BLYP", "starting_structure": "a measured one from the Crystallography Open Database", "before_relaxation": {"space_group": "Cm", "cell": {"a": 7.992, "b": 15.777, "c": 3.494, "beta": 100.22}, "sites": [["Gd", "2a", 0, 0, 0], ["Cd", "4b", 0.1487, 0.3878, 0.3389], ["Cd", "4b", 0.2664, 0.1782, 0.6449], ["B", "2a", 0.3818, 0, 0.7086], ["B", "4b", 0.4558, 0.3014, 0.0906], ["O", "2a", 0.2108, 0, 0.5966], ["O", "2a", 0.8248, 0, 0.4146], ["O", "4b", 0.094, 0.1472, 0.0786], ["O", "4b", 0.2939, 0.3209, 0.8846], ["O", "4b", 0.4627, 0.0771, 0.7616], ["O", "4b", 0.4752, 0.2303, 0.2996]]}}, "values": {"volume_Å3_per_atom": 12.93, "density_g_per_cm3": 5.7, "formation_energy_eV_per_atom": -2.097, "band_gap_eV": 1.88, "least_direct_gap_eV": 2.02, "magnetic_order": "antiferromagnetic", "net_spin_moment_μB_per_formula_unit": 0.0, "largest_atomic_spin_moment_μB": 6.78}, "measured": ["Measured at an unlisted temperature: a = 7.992 Å, b = 15.777 Å, c = 3.494 Å and β = 100.22° (Zou et al., Journal of Materials Chemistry, 2012; COD 7208618). The relaxed volume is 7.4% larger. In the measured cell, the relaxed fractional coordinates put every atom within 0.13 Å of its measured place."], "notes_on_the_results": {"notes": ["Relaxed GdCd₄O(BO₃)₃: space group Cm, 18 atoms in the primitive cell, 12.93 Å³ per atom, 5.70 g/cm³", "Neighbours: Gd has 6 O at 2.27 to 2.45 Å [GdO₆ octahedron, angles 76 to 104°; 2 more O at 3.29 Å]. Cd1 has 6 O at 2.33 to 2.41 Å [CdO₆ octahedron, angles 79 to 102°]. Cd2 has 6 O at 2.31 to 2.56 Å [2 more O at 2.99 to 3.01 Å]. B1 and B2 have 3 O at 1.38 to 1.40 Å. O1 has 1 B at 1.39 Å and 2 Gd at 2.35 and 2.43 Å. O2 has 2 Gd at 2.27 and 2.31 Å and 2 Cd at 2.33 Å. O3 has 1 B at 1.40 Å, 2 Cd at 2.32 and 2.46 Å and 1 Gd at 2.45 Å. O4, O5 and O6 have 1 B at 1.38 to 1.39 Å and 3 Cd at 2.31 to 2.56 Å. The shortest Cd–B distance is 2.74 Å, Gd–Gd 3.58 Å, Cd–Cd 3.58 Å and Gd–Cd 3.79 Å.", "Formation energy: −2.097 eV per atom, from hcp Gd (space group P6_3/mmc, antiferromagnetic in BLYP, unlike the real metal), hcp Cd (space group P6_3/mmc), α-rhombohedral B (space group R-3m) and O₂ molecules.", "Magnetism: antiferromagnetic, with no net moment. Spins are opposed in all of the Gd–Gd pairs at 3.58 Å. The spins form alternating (1 1 −1) layers, 3.4 Å apart. The moments within atomic spheres, whose radii are about 0.4 of each atom's shortest bond and so grow with it, are Gd ±6.78 μB.", "This is the lowest state found from seven collinear starts. On the structure relaxed from parallel spins, rougher runs with fewer k-points give the states these energies in meV per Gd, by the share of Gd–Gd pairs that are opposed: all at 3.58 Å, none at 8.14 Å and all at 9.08 Å, −3.5; this order (all at 3.58 Å, all at 8.14 Å and half at 9.08 Å), −3.5; all at 3.58 Å, none at 8.14 Å and none at 9.08 Å, −3.5; half at 3.58 Å, all at 8.14 Å and half at 9.08 Å, −1.7; parallel, 0. With the full k-points, and relaxed only where that promised a gain, this state lies 3.5 meV per Gd below parallel spins. This order promised next to none, so its structure is the one to which the parallel start relaxed. The list leaves out further states, from 0.0 up.", "Band gap (BLYP): 1.88 eV, indirect. The least direct gap is 2.02 eV. That is in the zone of the magnetic cell, which is twice as large as the crystal's primitive cell and folds its bands."]}, "run_times": {"this_calculation": ["BLYP single point, 7 runs (spin-polarised): from 11 s (18 atoms, 32 k-points, light settings) to 31 s (18 atoms, 48 k-points, light settings) on 4 vCPUs (AMD EPYC), summing to 2.1 min.", "BLYP single point, 7 runs (spin-polarised): from 11 s (72 atoms, 8 k-points, light settings) to 40 s (36 atoms, 96 k-points) on 16 vCPUs, summing to 2.7 min.", "BLYP relaxation (18 atoms, 48 k-points, spin-polarised, 8 steps): 32 s on 16 vCPUs (Intel Xeon).", "BLYP single point with band energies, 3 runs (36 atoms, 96 k-points, spin-polarised): from 68 s (bands at 15 k-points) to 1.8 min (bands at 106 k-points) on 16 vCPUs, summing to 4.7 min.", "Together these used 2.2 vCPU-hours."]}}